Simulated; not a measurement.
{"formula": "Ba2CoTeO6", "space_group": "Fm-3m", "property": "orbital make-up of the electronic states", "method": {"name": "r²SCAN+U (U = 2.3 eV on Co), with Löwdin's projections of the states", "program": "our DFT code", "known_error": "In our tests on eleven compounds of Cr to Ni, VASP's U, which acts on other orbitals than our DFT code's, gave the d states 1 to 9 points more of the valence edge, in one made the lowest empty state another band's, and moved the d states' centre up by up to 0.4 eV and the anion's p down by up to 0.6 in the five where those were compared, while another choice of orbitals often changes a share by 10 to 60% of itself."}, "notes": ["Our DFT code projects the states on free atoms' orbitals, made orthogonal by Löwdin's method, and our own script averages over energy, so counts and shares are approximate.", "A shell's centre is the mean energy of the middle 80% of its filled states, over all its element's atoms, and its marks are the means around their 10% and 90% points. Its count includes its share of the bonds, so a formally empty shell has one too.", "What a shell has below the lowest energy that is counted, as in the 2s bands of N, O and F, is left out, so its count can be short.", "Energies are from the valence-band top, and states are counted down to −12 eV, or −17 for Ba 5p and Te 5s. A shell may have gaps between its marks, so its centre is a mean and needn't be a level. Weight in a distant band can pull a mark far out, and the centre too.", "The U lowers the filled states of the shell that it acts on and raises the empty ones, so these figures depend on its size.", "The shares of the highest filled and the lowest empty state are means over any states that are degenerate with them. Those within 0.3 eV can differ, since a flatter band nearby can outweigh that state.", "The empty d shell of Ba is projected on for the shares, and not for the counts.", "The d shell of Ba is wide enough to take in part of the neighbours' states, so its weight in the filled states can be too high.", "These states are calculated without spin–orbit coupling, which would split Ba 5p and Te 5p.", "The remaining notes are on the crystal's structure and ground state.", "In our tests on oxides, the gap in r²SCAN with a U missed measured ones by 0.5 eV on average, and was about as often too wide as too narrow.", "r²SCAN+U can choose the wrong magnetic order, or give one to a crystal that really has none."], "caution": "Some of these results are doubtful; see the notes after them.", "values": {"filled_shells": {"Ba 5p": {"electrons_per_atom": 5.9, "centre_eV": -10.45, "lower_mark_eV": -10.7, "upper_mark_eV": -9.0}, "Co 3d": {"electrons_per_atom": 7.2, "centre_eV": -2.75, "lower_mark_eV": -5.0, "upper_mark_eV": -0.3}, "Te 5s": {"electrons_per_atom": 0.7, "centre_eV": -9.55, "lower_mark_eV": -10.5, "upper_mark_eV": -8.2}, "Te 5p": {"electrons_per_atom": 1.2, "centre_eV": -5.53, "lower_mark_eV": -6.3, "upper_mark_eV": -3.2}, "O 2p": {"electrons_per_atom": 5.2, "centre_eV": -2.27, "lower_mark_eV": -6.0, "upper_mark_eV": -0.6}}, "shares_within_0.3_eV_of_the_valence_band_top_percent": {"Co 3d": 51, "O 2p": 45, "Ba 5d": 2, "the rest": 1}, "shares_within_0.3_eV_of_the_conduction_band_bottom_percent": {"Te 5s": 28, "O 2p": 27, "the rest": 45}, "shares_of_the_highest_filled_state_percent": {"Co 3d": 52, "O 2p": 46, "Ba 5d": 1, "the rest": 1}, "shares_of_the_lowest_empty_state_percent": {"Te 5s": 28, "O 2p": 23, "the rest": 49}}, "structure": {"cell": {"a": 8.155}, "sites": [["Ba", "8c", 0.25, 0.25, 0.25], ["Co", "4a", 0, 0, 0], ["Te", "4b", 0.5, 0.5, 0.5], ["O", "24e", 0.2622, 0, 0]], "relaxed_in": "r²SCAN+U (U = 2.3 eV on Co)", "starting_structure": "a calculated one from the Alexandria database"}, "ground_state": {"method": "r²SCAN+U", "program": "our DFT code", "energy_above_hull_meV_per_atom": 0, "magnetic_order": "antiferromagnetic"}, "notes_on_the_results": {"notes": ["The highest energy at which Ba 5p holds most of the states is −10.13 eV, with no empty range between that and the next filled states.", "The rest of the states lies in shells that aren't named, such as most elements' outer s, or in no orbital, as between the atoms. At the conduction-band bottom it is so large that the named shells are a poor description. Most metals' empty p shells aren't projected on, so their neighbours' counts and shares take in part of that weight.", "The remaining notes are on the crystal's structure and ground state.", "The electrons with a U may settle in several states, and this is the lowest that a search found in this cell."]}, "run_times": {"this_property": ["Our DFT code, r²SCAN+U single point with density of states, 2 runs (20 atoms, 75 k-points, 700-point k-mesh for the density of states, spin-polarised): 77 s to 1.7 min each on 16 vCPUs (AMD EPYC).", "Of these, the runs added for the analysis of the shells (methods run: r²SCAN+U) used 27 vCPU-minutes.", "Of these, the runs added for the analysis of the band edges (methods run: r²SCAN+U) used 21 vCPU-minutes.", "A calculation may also rest on runs that weren't added for it."]}}